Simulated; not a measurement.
{"subject": "Diffusion of S in place of Ti, with one Ti vacancy, along the (113) twin boundary of TiSi2 (C54)", "series": ["Vacancies, alone or with a guest, diffusing along the (113) twin boundary of TiSi2 (C54), in which the moving element changes", "Diffusion of S in place of Ti, with one Ti vacancy, along grain boundaries of TiSi2 (C54), in which the boundary changes"], "method": "Plane-wave PAW r²SCAN, at a cutoff of 360 eV, with no spin–orbit coupling, zero-point energy, tunnelling or entropy. The periodic cell has 144 sites and one defect, 8.3 Å from its images. Its size is fixed, as are the atoms at its second boundary, 14.3 Å away. The perfect crystal's cell has 96 sites, and meshes that are about as dense. The perfect crystal's lowest form was also relaxed in r²SCAN in a cell of 384 sites. That changes its lowest energy by -0.18 eV in r²SCAN, and the segregation energies count from there. PBEsol and RPBE take r²SCAN's change. The perfect crystal's barriers are still the smaller cell's. A learned potential proposed the defect's forms and the hops between them, some of several atoms at once, within about 4.5 Å of the boundary. An optimiser of ours then relaxed on r²SCAN's forces the forms that might be lowest, and the forms and saddles of the lowest routes, aiming at 0.03 eV/Å, on 5 k-points and with a Gaussian smearing of 0.25 eV. Those runs had no spin. It passed by those of the host's hops that the potential, corrected by the case's DFT results, put about 0.3 eV or more under their route's top. For some lesser hop it found only a path that stays under the route's top, and no saddle. Hops in which atoms pass from site to site in a ring round the cell, or that take an antisite about half its width from the rest of the defect, were left out. Each relaxed hop was traced from end to end, in steps that move no atom by more than about 1 Å, so a short one may have no points but its ends and its top. No frequencies were calculated. Each energy is a single point on 28 k-points, with a search for lower electronic states, extrapolated from a smearing of 0.15 eV. There the program solves a few k-points and interpolates to the rest, and the search's trials take a coarser mesh. The other methods are such single points on r²SCAN's deciding structures, on 28 k-points, scaled to their own volume of TiSi2: PBEsol (330 eV, lengths × 0.996) and RPBE (330 eV, lengths × 1.0114). Lengths, charges and moments are r²SCAN's. A route is a chain of hops that carries S on without end, at least partly along the named direction, and its migration barrier is its highest point over that defect's lowest form. A guest and its vacancy or extra atom travel together, within about half the cell's width, so routes on which they part are left out. Of the host's atoms only Ti was sent from site to site, so forms and routes with antisites weren't sought, though any that turned up count. They could raise or lower the barrier. Each migration barrier counts from the lowest state in its own cell, so where the boundary binds the mover it can have a higher one than the crystal and still carry more.", "known_errors": "In random cases without a gap, a second search, twice as hard and on another potential, changed the easiest direction's value by 0.03 eV on average (2% of the mean value), and by over 0.1 eV in 4 of 32, and the other direction's by 0.02 eV on average (1% of the mean value), and by over 0.1 eV in 3 of 32. In tests, mostly of metals' grain boundaries, a new search in a cell of about twice the area changed the easiest direction's value by 0.15 eV on average (8% of the mean value), and by over 0.1 eV in 7 of 12, and the other direction's by 0.13 eV on average (6% of the mean value), and by over 0.1 eV in 3 of 11. One ordered boundary or interface at 0 K isn't a real one, which is more disordered and has many routes. ", "lab_check": "Too few measurements could be compared to pass or fail our migration barriers in conducting compounds. The mean error of r²SCAN was 1.56 eV for 3 loosely measured activation energies of guests in films of TiN (205% of their size, with all of ours too high). Such measurements disagree widely, and a film may have open gaps between its grains.", "clean_boundary": {"method": "r²SCAN", "crystal": "C54", "disorientation_deg": 68.98, "energy_J_m2": 1.369, "excess_volume_A": 0.21, "roomiest_hole_radius_A": 2.13, "roomiest_hole_radius_in_the_bulk_A": 1.74, "repeat_in_coincidence_cells": 1, "found_by": "A search of 7,218 trials on interatomic potentials, ranked by the learned PET-MAD, varied the grains' slide, the boundary's number of atoms and its repeat, at the crystal's composition. r²SCAN relaxed the lowest candidates, and this is the lowest of those that ended soundly, or the simplest that ties with it. Another form lies within 3% of its energy."}, "doubts": ["At the boundary a lone Ti vacancy's lowest route passes through antisites in r²SCAN. Those weren't sought systematically beside the guest, so the guest's barrier may be too high, and its values don't compare with that vacancy's.", "Some of these results are doubtful; see the notes after them."], "in_the_perfect_crystal": [{"defect": "S in place of Ti, with one Ti vacancy", "searched": {"PET-MAD": {"starts": 32, "forms": 52, "paths": 228}, "r²SCAN": {"forms": 8, "paths": 4, "further_tops_looked_at": 2}}, "forms": [{"form": "A", "S": {"neighbours_A": {"Ti": [2.36, 2.59, 2.72], "Si": [2.45, 2.71, 2.84, 2.88, 3.0]}, "next_atom_beyond_those_A": 3.09, "Voronoi_volume_A3": 16.1, "from_the_nearest_Ti_site_A": 2.38, "Bader_charge_e": -1.1}, "antisites": ["S on Si, 2.7 Å from the empty site", "Si on Ti, 3.2 Å from the empty site"], "element_of_the_empty_site": "Ti", "emptiest_Ti_site_before_it_was_emptied": {"neighbours_A": {"Si": [2.55, 2.55, 2.55, 2.55, 2.74, 2.74, 2.74, 2.74, 2.78, 2.78], "Ti": [3.19, 3.19, 3.19, 3.19]}, "next_atom_beyond_those_A": 4.18, "Voronoi_volume_A3": 14.0}, "nearest_atom_to_that_site_now_A": 2.39, "S_to_that_A": 2.79, "host_atoms_well_off_their_sites": 1, "over_the_lowest_form_eV": {"r²SCAN": 0.0}}, {"form": "B", "S": {"neighbours_A": {"Ti": [2.45, 2.67, 2.7], "Si": [2.57, 2.58, 2.73, 2.9, 2.9, 3.01]}, "next_atom_beyond_those_A": 3.16, "Voronoi_volume_A3": 15.8, "from_the_nearest_Ti_site_A": 2.51, "Bader_charge_e": -1.06}, "antisites": ["S on Si, 2.7 Å from the empty site", "Si on Ti, 4.6 Å from the empty site"], "element_of_the_empty_site": "Ti", "emptiest_Ti_site_before_it_was_emptied": {"neighbours_A": {"Si": [2.55, 2.55, 2.55, 2.55, 2.74, 2.74, 2.74, 2.74, 2.78, 2.78], "Ti": [3.19, 3.19, 3.19, 3.19]}, "next_atom_beyond_those_A": 4.18, "Voronoi_volume_A3": 14.0}, "nearest_atom_to_that_site_now_A": 2.27, "S_to_that_A": 2.7, "host_atoms_well_off_their_sites": 1, "over_the_lowest_form_eV": {"r²SCAN": 0.2}}, {"form": "C", "S": {"neighbours_A": {"Si": [2.35, 2.74, 2.76, 2.95, 2.99, 3.07, 3.11], "Ti": [2.62, 2.71, 2.75]}, "next_atom_beyond_those_A": 3.18, "Voronoi_volume_A3": 17.1, "from_the_nearest_Ti_site_A": 2.27, "Bader_charge_e": -1.09}, "antisites": ["S on Si, 2.5 Å from the empty site", "Si on Ti, 4.9 Å from the empty site"], "element_of_the_empty_site": "Ti", "emptiest_Ti_site_before_it_was_emptied": {"neighbours_A": {"Si": [2.55, 2.55, 2.55, 2.55, 2.74, 2.74, 2.74, 2.74, 2.78, 2.78], "Ti": [3.19, 3.19, 3.19, 3.19]}, "next_atom_beyond_those_A": 4.18, "Voronoi_volume_A3": 14.0}, "nearest_atom_to_that_site_now_A": 0.56, "S_to_that_A": 2.83, "host_atoms_well_off_their_sites": 1, "over_the_lowest_form_eV": {"r²SCAN": 0.56}}, {"form": "D", "S": {"neighbours_A": {"Si": [2.39, 2.73, 2.82, 2.95], "Ti": [2.41, 2.62, 2.63]}, "next_atom_beyond_those_A": 3.05, "Voronoi_volume_A3": 17.0, "from_the_nearest_Ti_site_A": 2.42, "Bader_charge_e": -1.12}, "antisites": ["S on Si, 2.5 Å from the empty site", "Si on Ti, 2.5 Å from the empty site", "Si on Ti, 2.7 Å from the empty site"], "element_of_the_empty_site": "Si", "emptiest_Ti_site_before_it_was_emptied": {"neighbours_A": {"Si": [2.55, 2.55, 2.55, 2.55, 2.74, 2.74, 2.74, 2.74, 2.78, 2.78], "Ti": [3.19, 3.19, 3.19, 3.19]}, "next_atom_beyond_those_A": 4.18, "Voronoi_volume_A3": 14.0}, "nearest_atom_to_that_site_now_A": 0.62, "S_to_that_A": 2.87, "host_atoms_well_off_their_sites": 2, "over_the_lowest_form_eV": {"r²SCAN": 1.47}}], "main_hops": [{"hop": 1, "between_forms": ["D", "B"], "atoms_that_move_A": [["S", 2.78], ["Si", 2.66]], "S_at_the_top": {"neighbours_A": {"Si": [2.25, 2.41, 2.6, 2.81], "Ti": [2.35]}, "next_atom_beyond_those_A": 2.93, "Voronoi_volume_A3": 16.0, "Bader_charge_e": -1.22}, "top_over_its_two_ends_eV": {"r²SCAN": [0.69, 1.96]}, "top_over_the_lowest_form_eV": {"r²SCAN": 2.16}}, {"hop": 2, "between_forms": ["C", "B"], "atoms_that_move_A": [["Ti", 3.15]], "Ti_at_the_top": {"neighbours_A": {"S": [2.4], "Si": [2.49, 2.58, 2.58, 2.63, 2.82, 2.99]}, "next_atom_beyond_those_A": 3.58, "Voronoi_volume_A3": 17.9, "Bader_charge_e": 1.3}, "top_over_its_two_ends_eV": {"r²SCAN": [2.18, 2.54]}, "top_over_the_lowest_form_eV": {"r²SCAN": 2.73}}], "lowest_route_in_any_direction": {"hops_in_a_repeat": 12, "repeat_A": 4.88, "highest_hop": 2, "migration_barrier_eV": {"r²SCAN": 2.73, "PBEsol": 2.91, "RPBE": 2.61}}}], "at_the_boundary": [{"defect": "S in place of Ti, with one Ti vacancy", "searched": {"PET-MAD": {"starts": 126, "forms": 336, "paths": 1740}, "r²SCAN": {"forms": 175, "paths": 45, "further_tops_looked_at": 125}}, "forms": [{"form": "A", "S": {"height_A": 0.49, "neighbours_A": {"Ti": [2.46, 2.5, 2.6, 2.71], "Si": [2.58, 2.67, 2.84, 2.98]}, "next_atom_beyond_those_A": 3.11, "Voronoi_volume_A3": 16.0, "from_the_nearest_Ti_site_A": 2.08, "Bader_charge_e": -1.12}, "antisites": ["S on Si, 4.2 Å from the empty site"], "atoms_between_sites": ["Si", "Si", "Si", "Si", "Si", "Si"], "element_of_the_empty_site": "Si", "emptiest_Ti_site_before_it_was_emptied": {"height_A": 1.2, "neighbours_A": {"Si": [2.51, 2.51, 2.54, 2.63, 2.64, 2.65, 2.68, 2.86]}, "next_atom_beyond_those_A": 3.15, "Voronoi_volume_A3": 15.1}, "nearest_atom_to_that_site_now_A": 1.47, "S_to_that_A": 4.24, "host_atoms_well_off_their_sites": 5, "over_the_lowest_form_eV": {"r²SCAN": 0.0}}, {"form": "B", "S": {"height_A": 0.68, "neighbours_A": {"Si": [2.23, 2.55, 2.71], "Ti": [2.39, 2.51]}, "next_atom_beyond_those_A": 3.17, "Voronoi_volume_A3": 17.3, "from_the_nearest_Ti_site_A": 1.17, "Bader_charge_e": -1.23}, "emptiest_Ti_site_before_it_was_emptied": {"height_A": 1.2, "neighbours_A": {"Si": [2.51, 2.51, 2.54, 2.63, 2.64, 2.65, 2.68, 2.86]}, "next_atom_beyond_those_A": 3.15, "Voronoi_volume_A3": 15.1}, "nearest_atom_to_that_site_now_A": 1.68, "S_to_that_A": 4.46, "host_atoms_well_off_their_sites": 4, "over_the_lowest_form_eV": {"r²SCAN": 0.05}}, {"form": "C", "S": {"height_A": 0.06, "neighbours_A": {"Si": [2.37, 2.39], "Ti": [2.48, 2.51]}, "next_atom_beyond_those_A": 2.85, "Voronoi_volume_A3": 16.6, "from_the_nearest_Ti_site_A": 1.45, "Bader_charge_e": -1.18}, "emptiest_Ti_site_before_it_was_emptied": {"height_A": 1.2, "neighbours_A": {"Si": [2.51, 2.51, 2.54, 2.63, 2.64, 2.65, 2.68, 2.86]}, "next_atom_beyond_those_A": 3.15, "Voronoi_volume_A3": 15.1}, "nearest_atom_to_that_site_now_A": 1.71, "S_to_that_A": 4.11, "host_atoms_well_off_their_sites": 2, "over_the_lowest_form_eV": {"r²SCAN": 0.07}}, {"form": "D", "S": {"height_A": 0.69, "neighbours_A": {"Si": [2.22, 2.54, 2.76], "Ti": [2.4, 2.49]}, "next_atom_beyond_those_A": 3.08, "Voronoi_volume_A3": 17.0, "from_the_nearest_Ti_site_A": 1.11, "Bader_charge_e": -1.24}, "emptiest_Ti_site_before_it_was_emptied": {"height_A": 1.2, "neighbours_A": {"Si": [2.51, 2.51, 2.54, 2.63, 2.64, 2.65, 2.68, 2.86]}, "next_atom_beyond_those_A": 3.15, "Voronoi_volume_A3": 15.1}, "nearest_atom_to_that_site_now_A": 2.26, "S_to_that_A": 4.56, "host_atoms_well_off_their_sites": 3, "over_the_lowest_form_eV": {"r²SCAN": 0.37}}, {"form": "E", "S": {"height_A": 0.39, "neighbours_A": {"Si": [2.2, 2.41], "Ti": [2.56]}, "next_atom_beyond_those_A": 3.1, "Voronoi_volume_A3": 19.3, "from_the_nearest_Ti_site_A": 1.64, "Bader_charge_e": -1.18}, "emptiest_Ti_site_before_it_was_emptied": {"height_A": 1.2, "neighbours_A": {"Si": [2.51, 2.51, 2.54, 2.63, 2.64, 2.65, 2.68, 2.86]}, "next_atom_beyond_those_A": 3.15, "Voronoi_volume_A3": 15.1}, "nearest_atom_to_that_site_now_A": 1.82, "S_to_that_A": 1.82, "host_atoms_well_off_their_sites": 2, "over_the_lowest_form_eV": {"r²SCAN": 1.2}}, {"form": "F", "S": {"height_A": 0.71, "neighbours_A": {"Si": [2.23, 2.36], "Ti": [2.45]}, "next_atom_beyond_those_A": 2.82, "Voronoi_volume_A3": 18.3, "from_the_nearest_Ti_site_A": 1.18, "Bader_charge_e": -1.26}, "emptiest_Ti_site_before_it_was_emptied": {"height_A": 0.5, "neighbours_A": {"Si": [2.56, 2.58, 2.63, 2.65, 2.66, 2.7, 2.73, 2.8, 2.91, 2.96]}, "next_atom_beyond_those_A": 3.24, "Voronoi_volume_A3": 15.3}, "nearest_atom_to_that_site_now_A": 2.42, "S_to_that_A": 2.42, "over_the_lowest_form_eV": {"r²SCAN": 1.35}}, {"form": "G", "S": {"height_A": 2.3, "neighbours_A": {"Si": [2.44, 2.45, 2.62], "Ti": [2.45, 2.6, 2.66]}, "next_atom_beyond_those_A": 3.01, "Voronoi_volume_A3": 16.7, "from_the_nearest_Ti_site_A": 2.54, "Bader_charge_e": -1.14}, "antisites": ["S on Si, 2.8 Å from the empty site", "Si on Ti, 3.2 Å from the empty site"], "atoms_between_sites": ["Si"], "element_of_the_empty_site": "Ti", "emptiest_Ti_site_before_it_was_emptied": {"height_A": 1.33, "neighbours_A": {"Si": [2.52, 2.55, 2.55, 2.57, 2.62, 2.8, 2.82, 2.86], "Ti": [3.13]}, "next_atom_beyond_those_A": 3.24, "Voronoi_volume_A3": 15.9}, "nearest_atom_to_that_site_now_A": 2.35, "S_to_that_A": 3.05, "host_atoms_well_off_their_sites": 1, "over_the_lowest_form_eV": {"r²SCAN": 1.69}}, {"form": "H", "S": {"height_A": 0.5, "neighbours_A": {"Si": [2.22, 2.81, 2.81], "Ti": [2.34, 2.42, 2.52]}, "next_atom_beyond_those_A": 3.12, "Voronoi_volume_A3": 16.5, "from_the_nearest_Ti_site_A": 1.21, "Bader_charge_e": -1.3}, "antisites": ["Ti on Si, 2.5 Å from the empty site"], "atoms_between_sites": ["S", "Si", "Si", "Si", "Si"], "element_of_the_empty_site": "Ti", "emptiest_Ti_site_before_it_was_emptied": {"height_A": 1.2, "neighbours_A": {"Si": [2.51, 2.51, 2.54, 2.63, 2.64, 2.65, 2.68, 2.86]}, "next_atom_beyond_those_A": 3.15, "Voronoi_volume_A3": 15.1}, "nearest_atom_to_that_site_now_A": 2.28, "S_to_that_A": 4.43, "host_atoms_well_off_their_sites": 5, "over_the_lowest_form_eV": {"r²SCAN": 2.85}}, {"form": "I", "S": {"height_A": 3.35, "neighbours_A": {"Si": [2.25, 2.3, 2.46, 2.58, 2.65, 2.95]}, "next_atom_beyond_those_A": 3.3, "Voronoi_volume_A3": 16.3, "from_the_nearest_Ti_site_A": 1.1, "Bader_charge_e": -1.32}, "emptiest_Ti_site_before_it_was_emptied": {"height_A": 1.33, "neighbours_A": {"Si": [2.52, 2.55, 2.55, 2.57, 2.62, 2.8, 2.82, 2.86], "Ti": [3.13]}, "next_atom_beyond_those_A": 3.24, "Voronoi_volume_A3": 15.9}, "nearest_atom_to_that_site_now_A": 2.24, "S_to_that_A": 2.25, "over_the_lowest_form_eV": {"r²SCAN": 2.88}}, {"form": "J", "S": {"height_A": 2.88, "neighbours_A": {"Si": [2.2, 2.35, 2.58], "Ti": [2.47, 2.58]}, "next_atom_beyond_those_A": 2.97, "Voronoi_volume_A3": 15.8, "from_the_nearest_Ti_site_A": 1.75, "Bader_charge_e": -1.3}, "emptiest_Ti_site_before_it_was_emptied": {"height_A": 0.5, "neighbours_A": {"Si": [2.56, 2.58, 2.63, 2.65, 2.66, 2.7, 2.73, 2.8, 2.91, 2.96]}, "next_atom_beyond_those_A": 3.24, "Voronoi_volume_A3": 15.3}, "nearest_atom_to_that_site_now_A": 1.31, "S_to_that_A": 3.4, "host_atoms_well_off_their_sites": 1, "over_the_lowest_form_eV": {"r²SCAN": 2.97}}, {"form": "K", "S": {"height_A": 2.4, "neighbours_A": {"Si": [2.39, 2.6, 2.66, 2.86, 3.09], "Ti": [2.6, 2.62, 2.86]}, "next_atom_beyond_those_A": 3.14, "Voronoi_volume_A3": 17.6, "from_the_nearest_Ti_site_A": 2.34, "Bader_charge_e": -1.07}, "antisites": ["S on Si, 2.6 Å from the empty site", "Si on Ti, 5.0 Å from the empty site"], "atoms_between_sites": ["Si"], "element_of_the_empty_site": "Ti", "emptiest_Ti_site_before_it_was_emptied": {"height_A": 0.5, "neighbours_A": {"Si": [2.56, 2.58, 2.63, 2.65, 2.66, 2.7, 2.73, 2.8, 2.91, 2.96]}, "next_atom_beyond_those_A": 3.24, "Voronoi_volume_A3": 15.3}, "nearest_atom_to_that_site_now_A": 0.55, "S_to_that_A": 2.9, "host_atoms_well_off_their_sites": 1, "over_the_lowest_form_eV": {"r²SCAN": 3.26}}], "main_hops": [{"hop": 1, "between_forms": ["F", "E"], "atoms_that_move_A": [["Ti", 3.11], ["S", 1.11], ["Si", 1.1]], "S_at_the_top": {"height_A": 0.39, "neighbours_A": {"Ti": [2.35, 2.6, 2.91], "Si": [2.46, 2.65, 2.74, 2.79, 2.98]}, "next_atom_beyond_those_A": 3.09, "Voronoi_volume_A3": 16.1, "Bader_charge_e": -1.06}, "top": "A saddle that converged only to 0.19 eV/Å.", "top_over_its_two_ends_eV": {"r²SCAN": [1.73, 1.89]}, "top_over_the_lowest_form_eV": {"r²SCAN": 3.09}}, {"hop": 2, "between_forms": ["H", "one that isn't listed"], "atoms_that_move_A": [["Ti", 2.39]], "Ti_at_the_top": {"height_A": 0.57, "neighbours_A": {"Si": [2.42, 2.48, 2.52, 2.54, 2.72, 2.85], "Ti": [2.71], "S": [3.04]}, "next_atom_beyond_those_A": 3.45, "Voronoi_volume_A3": 17.3, "Bader_charge_e": 1.21}, "top_over_the_lowest_form_eV": {"r²SCAN": 3.23}}, {"hop": 3, "between_forms": ["D", "H"], "atoms_that_move_A": [["Ti", 2.29], ["Si", 0.8]], "Ti_at_the_top": {"height_A": 0.45, "neighbours_A": {"Si": [2.39, 2.39, 2.68, 2.75, 2.76, 2.97], "S": [2.44], "Ti": [2.86]}, "next_atom_beyond_those_A": 3.13, "Voronoi_volume_A3": 16.6, "Bader_charge_e": 1.29}, "top_over_its_two_ends_eV": {"r²SCAN": [2.87, 0.39]}, "top_over_the_lowest_form_eV": {"r²SCAN": 3.24}}, {"hop": 4, "between_forms": ["J", "I"], "atoms_that_move_A": [["Ti", 3.13], ["S", 1.57], ["Si", 1.28]], "S_at_the_top": {"height_A": 2.53, "neighbours_A": {"Si": [2.33, 2.36, 2.38, 2.48], "Ti": [2.5]}, "next_atom_beyond_those_A": 3.01, "Voronoi_volume_A3": 16.4, "Bader_charge_e": -1.32}, "top_over_its_two_ends_eV": {"r²SCAN": [1.65, 1.75]}, "top_over_the_lowest_form_eV": {"r²SCAN": 4.63}}, {"hop": 5, "between_forms": ["K", "G"], "atoms_that_move_A": [["Ti", 3.2]], "Ti_at_the_top": {"height_A": 2.51, "neighbours_A": {"S": [2.27], "Si": [2.38, 2.55, 2.6, 2.65, 2.77]}, "next_atom_beyond_those_A": 3.21, "Voronoi_volume_A3": 17.8, "Bader_charge_e": 1.31}, "top_over_its_two_ends_eV": {"r²SCAN": [1.57, 3.13]}, "top_over_the_lowest_form_eV": {"r²SCAN": 4.82}}], "lowest_route_along_[1-10]": {"hops_in_a_repeat": 14, "repeat_A": {"[1-10]": 4.76, "normal to [1-10]": 0.0}, "highest_hop": 3, "migration_barrier_eV": {"r²SCAN": 3.24, "PBEsol": 3.84, "RPBE": 3.17}}, "lowest_route_along_the_normal_to_[1-10]": {"hops_in_a_repeat": 26, "repeat_A": {"[1-10]": 1.16, "normal to [1-10]": 7.52}, "highest_hop": 5, "migration_barrier_eV": {"r²SCAN": 4.82, "PBEsol": 5.01, "RPBE": 4.47}}}], "result": {"in the perfect crystal": {"migration_barrier_eV": {"r²SCAN": 2.73, "PBEsol": 2.91, "RPBE": 2.61}}, "along [1-10]": {"migration_barrier_eV": {"r²SCAN": 3.24, "PBEsol": 3.84, "RPBE": 3.17}}, "along the normal to [1-10]": {"migration_barrier_eV": {"r²SCAN": 4.82, "PBEsol": 5.01, "RPBE": 4.47}}, "segregation_energy_eV_negative_if_bound": {"r²SCAN": -3.68, "PBEsol": -3.47, "RPBE": -3.28}, "easiest_top_over_the_lowest_state_in_the_perfect_crystal_eV": {"r²SCAN": -0.44, "PBEsol": 0.37, "RPBE": -0.12}, "easiest_direction_less_the_perfect_crystal_eV": {"r²SCAN": 0.51, "PBEsol": 0.93, "RPBE": 0.56}, "agreement": "The methods agree on the sign. In r²SCAN, PBEsol and RPBE the migration barrier is higher along the boundary. They span 0.42 eV, or 45% of the largest.", "with_the_segregation_energy_counted": {"about": "That difference plus the segregation energy is the change in the activation energy of the flux that this defect carries, while it's dilute and in equilibrium with the perfect crystal. A strongly bound one soon fills its sites, and then gains less. Another defect may carry more.", "easiest_direction_less_the_perfect_crystal_eV": {"r²SCAN": -3.18, "PBEsol": -2.54, "RPBE": -2.72}, "agreement": "The methods agree on the sign. In r²SCAN, PBEsol and RPBE that flux has a lower activation energy along the boundary. They span 0.64 eV, or 20% of the largest."}, "log10_rates": {"about": "The common logarithm of (kT/h) exp(−E/kT), per second, with that migration barrier as E. The prefactor is assumed, and entropies and correlation are left out, so it may be off by a few powers of ten. It's for a defect that is already there.", "at_100_C": {"easiest direction": {"r²SCAN": -30.9, "PBEsol": -39.0, "RPBE": -29.9, "spread": 9.1}, "perfect crystal": {"r²SCAN": -24.0, "PBEsol": -26.4, "RPBE": -22.4, "spread": 4.0}}, "at_400_C": {"easiest direction": {"r²SCAN": -11.1, "PBEsol": -15.6, "RPBE": -10.6, "spread": 5.0}, "perfect crystal": {"r²SCAN": -7.3, "PBEsol": -8.6, "RPBE": -6.4, "spread": 2.2}}}}, "structures": {"of": "S in place of Ti, with one Ti vacancy, at the boundary, relaxed in r²SCAN", "cell_A": [[9.5151, 0.0, 0.0], [3.6002, 7.5218, 0.0], [0.0, 0.0, 28.5201]], "boundary_at_z_A": 14.26, "symbols": "Si Si Si Si Si Si Si Si Si Si Si Si Ti Ti Ti Ti Ti Ti Ti Ti Si Si Si Si Si Si Si Si Si Si Si Si Si Si Si Si Si Si Si Si Si Si Si Si Si Si Si Si Si Si Si Si Si Si Si Si Si Si Si Si Si Si Si Si Si Si Si Si Si Si Si Si Si Si Si Si Si Si Si Si Si Si Si Si Si Si Si Si Si Si Si Si Si Si Si Si Si Si Si Si Si Si Si Si Ti Ti Ti Ti Ti Ti Ti Ti Ti Ti Ti Ti Ti Ti Ti Ti Ti Ti Ti Ti Ti Ti Ti Ti Ti Ti Ti Ti Ti Ti Ti Ti Ti Ti Ti Ti Ti Ti S", "lowest_form_A": [[0.09, 6.03, 0.62], [2.33, 2.71, 0.8], [2.41, 7.12, 0.99], [1.09, 3.11, 26.73], [-0.12, 5.99, 26.88], [1.19, 0.91, 28.02], [4.85, 6.03, 0.62], [7.09, 2.71, 0.8], [7.17, 7.12, 0.99], [5.85, 3.11, 26.73], [4.64, 5.99, 26.88], [5.94, 0.91, 28.02], [-0.02, 3.61, 1.32], [1.09, 0.76, 1.96], [3.6, 1.86, 27.32], [2.4, 4.92, 28.02], [4.74, 3.61, 1.32], [5.85, 0.76, 1.96], [8.36, 1.86, 27.32], [7.16, 4.92, 28.02], [2.36, 4.87, 2.14], [3.53, 1.9, 2.77], [0.05, 5.93, 3.02], [1.17, 3.08, 3.52], [1.14, 0.72, 4.51], [1.19, 5.34, 5.14], [3.6, 1.82, 5.28], [3.61, 6.45, 5.87], [3.57, 4.14, 6.87], [-0.03, 1.22, 7.44], [1.26, 5.25, 7.64], [2.44, 2.32, 8.19], [2.35, 0.02, 9.23], [2.39, 4.66, 9.81], [0.01, 1.14, 9.94], [0.09, 5.73, 10.62], [0.18, 3.42, 11.5], [1.16, 0.46, 12.0], [2.64, 4.45, 12.34], [3.76, 1.59, 12.62], [4.1, 8.25, 15.35], [3.64, 1.61, 14.91], [1.65, 7.82, 13.79], [2.36, -0.26, 13.92], [1.29, 2.65, 16.45], [-0.03, 5.55, 17.05], [3.51, 1.52, 17.31], [2.34, 4.51, 17.75], [2.42, 6.83, 18.71], [2.36, 2.21, 19.37], [-0.04, 5.7, 19.53], [-0.05, 1.09, 20.08], [0.02, 3.41, 21.09], [3.61, 6.32, 21.66], [2.34, 2.3, 21.86], [1.16, 5.21, 22.42], [1.24, 7.52, 23.42], [1.22, 2.9, 24.05], [3.55, 6.44, 24.19], [3.53, 1.8, 24.77], [3.61, 4.06, 25.82], [2.39, 7.05, 26.36], [7.11, 4.87, 2.14], [8.28, 1.9, 2.77], [4.81, 5.93, 3.02], [5.93, 3.08, 3.52], [5.9, 0.72, 4.51], [5.94, 5.34, 5.15], [8.36, 1.82, 5.28], [8.37, 6.44, 5.87], [8.31, 4.13, 6.87], [4.73, 1.2, 7.44], [6.02, 5.24, 7.66], [7.19, 2.32, 8.24], [7.12, -0.0, 9.24], [7.18, 4.63, 9.86], [4.81, 1.09, 9.94], [4.84, 5.76, 10.65], [4.8, 3.42, 11.52], [5.91, 0.27, 12.07], [7.01, 4.45, 12.45], [8.43, 2.43, 13.22], [8.25, 6.1, 13.85], [9.54, -1.35, 13.84], [5.8, 4.89, 14.83], [5.82, 0.4, 15.37], [6.03, 2.66, 16.35], [4.76, 5.63, 16.95], [8.25, 1.58, 17.1], [7.07, 4.49, 17.7], [7.19, 6.78, 18.72], [7.17, 2.19, 19.32], [4.72, 5.72, 19.48], [4.72, 1.09, 20.08], [4.78, 3.41, 21.07], [8.36, 6.31, 21.67], [7.09, 2.31, 21.85], [5.92, 5.2, 22.41], [6.0, 7.51, 23.42], [5.98, 2.89, 24.04], [8.31, 6.43, 24.19], [8.28, 1.8, 24.77], [8.36, 4.06, 25.82], [7.14, 7.05, 26.36], [2.4, 7.06, 3.68], [3.54, 4.17, 4.32], [1.2, 2.97, 6.06], [2.37, 0.07, 6.66], [3.63, 6.39, 8.44], [0.03, 3.5, 9.0], [2.43, 2.3, 10.71], [2.46, 6.89, 11.44], [2.3, 6.65, 16.11], [1.37, 2.69, 13.77], [3.41, 4.03, 15.45], [1.15, 0.46, 17.92], [-0.02, 3.35, 18.52], [2.37, 4.57, 20.28], [1.2, 7.47, 20.87], [-0.01, 1.15, 22.63], [3.57, 4.06, 23.24], [1.22, 5.25, 24.96], [1.18, 0.7, 25.58], [7.16, 7.06, 3.68], [8.3, 4.17, 4.33], [5.96, 2.96, 6.08], [7.13, 0.08, 6.66], [8.39, 6.37, 8.43], [4.79, 3.48, 9.0], [7.19, 2.28, 10.8], [7.18, 6.84, 11.46], [5.92, 2.57, 13.75], [8.3, 3.88, 15.48], [7.2, 6.72, 16.14], [5.92, 0.43, 17.92], [4.77, 3.35, 18.51], [7.12, 4.56, 20.27], [5.96, 7.47, 20.87], [4.74, 1.15, 22.62], [8.32, 4.06, 23.24], [5.98, 5.25, 24.96], [5.94, 0.7, 25.58], [0.95, 4.9, 14.75]], "top_of_the_easiest_route_A": [[0.09, 6.03, 0.62], [2.33, 2.71, 0.8], [2.41, 7.12, 0.99], [1.09, 3.11, 26.73], [-0.12, 5.99, 26.88], [1.19, 0.91, 28.02], [4.85, 6.03, 0.62], [7.09, 2.71, 0.8], [7.17, 7.12, 0.99], [5.85, 3.11, 26.73], [4.64, 5.99, 26.88], [5.94, 0.91, 28.02], [-0.02, 3.61, 1.32], [1.09, 0.76, 1.96], [3.6, 1.86, 27.32], [2.4, 4.92, 28.02], [4.74, 3.61, 1.32], [5.85, 0.76, 1.96], [8.36, 1.86, 27.32], [7.16, 4.92, 28.02], [2.36, 4.87, 2.13], [3.53, 1.9, 2.76], [0.06, 5.93, 3.01], [1.19, 3.09, 3.5], [1.16, 0.73, 4.49], [1.2, 5.34, 5.12], [3.62, 1.83, 5.26], [3.63, 6.45, 5.83], [3.59, 4.14, 6.83], [0.0, 1.23, 7.4], [1.29, 5.26, 7.6], [2.46, 2.34, 8.15], [2.41, 0.01, 9.15], [2.45, 4.69, 9.75], [0.08, 1.17, 9.91], [0.14, 5.77, 10.7], [0.13, 3.42, 11.41], [1.38, 0.4, 11.82], [2.04, 4.68, 12.27], [3.74, 1.53, 12.64], [3.38, 8.14, 13.44], [3.4, 1.39, 14.89], [1.04, 4.56, 15.24], [1.18, 0.31, 15.39], [1.16, 2.46, 16.45], [-0.2, 5.45, 17.2], [3.52, 1.51, 17.31], [2.29, 4.44, 17.8], [2.38, 6.78, 18.69], [2.37, 2.17, 19.41], [-0.04, 5.66, 19.62], [-0.09, 1.04, 20.14], [0.01, 3.35, 21.14], [3.59, 6.29, 21.7], [2.33, 2.27, 21.9], [1.15, 5.19, 22.45], [1.24, 7.5, 23.45], [1.21, 2.89, 24.08], [3.54, 6.42, 24.21], [3.52, 1.79, 24.78], [3.61, 4.05, 25.83], [2.38, 7.05, 26.38], [7.12, 4.87, 2.13], [8.29, 1.9, 2.76], [4.81, 5.94, 3.01], [5.94, 3.08, 3.51], [5.92, 0.73, 4.49], [5.96, 5.34, 5.12], [8.38, 1.83, 5.26], [8.4, 6.45, 5.85], [8.34, 4.14, 6.83], [4.75, 1.22, 7.42], [6.04, 5.25, 7.6], [7.23, 2.32, 8.2], [7.17, 0.01, 9.18], [7.21, 4.58, 9.73], [4.92, 1.12, 9.94], [4.89, 5.74, 10.58], [4.85, 3.35, 11.42], [6.0, 0.38, 12.17], [6.97, 4.57, 12.16], [8.34, 2.75, 13.23], [7.49, 6.69, 13.72], [7.34, 1.16, 15.24], [6.05, 4.91, 15.1], [5.95, -0.74, 15.12], [5.82, 2.68, 16.4], [4.67, 5.61, 17.0], [8.36, 1.4, 17.35], [7.04, 4.36, 17.78], [7.18, 6.72, 18.77], [7.12, 2.14, 19.37], [4.69, 5.67, 19.54], [4.72, 1.03, 20.09], [4.77, 3.36, 21.12], [8.33, 6.29, 21.72], [7.08, 2.28, 21.89], [5.89, 5.18, 22.44], [6.0, 7.49, 23.44], [5.97, 2.88, 24.07], [8.3, 6.42, 24.22], [8.27, 1.79, 24.79], [8.36, 4.05, 25.83], [7.14, 7.05, 26.38], [2.41, 7.07, 3.66], [3.55, 4.18, 4.3], [1.23, 2.98, 6.04], [2.39, 0.08, 6.62], [3.66, 6.4, 8.38], [0.07, 3.51, 8.94], [2.47, 2.35, 10.68], [2.51, 6.93, 11.32], [2.63, 6.26, 14.71], [1.33, 2.58, 13.72], [3.52, 3.74, 15.73], [1.19, 0.4, 18.03], [-0.05, 3.3, 18.6], [2.35, 4.54, 20.32], [1.19, 7.44, 20.91], [-0.02, 1.13, 22.67], [3.55, 4.05, 23.26], [1.23, 5.24, 24.98], [1.18, 0.69, 25.59], [7.17, 7.06, 3.67], [8.31, 4.18, 4.3], [5.99, 2.97, 6.05], [7.15, 0.09, 6.63], [8.43, 6.38, 8.41], [4.81, 3.49, 8.94], [7.26, 2.26, 10.79], [7.28, 6.87, 11.26], [5.86, 2.79, 13.74], [8.29, 3.65, 15.66], [7.16, 6.72, 16.22], [5.92, 0.37, 17.87], [4.72, 3.31, 18.58], [7.12, 4.52, 20.32], [5.94, 7.43, 20.89], [4.74, 1.12, 22.65], [8.31, 4.05, 23.27], [5.98, 5.24, 24.98], [5.93, 0.69, 25.59], [4.29, 4.76, 13.73]]}, "notes_on_the_results": {"doubts": ["For S in place of Ti, with one Ti vacancy, at the boundary: in this narrow cell it can travel through its periodic image, by a closed row of displaced atoms or by leaving a part of itself behind, which is no lone defect's route. Such forms, and the hops whose proposed paths do so, were set aside. ", "For S in place of Ti, with one Ti vacancy, at the boundary: its lowest form has an atom on another element's site, and might come apart. Such forms weren't sought systematically, so other cells may have one that was missed. The relaxed hops of its routes don't pass that form, so its barriers assume equilibrium between the forms, and leaving it may take more.", "For S in place of Ti, with one Ti vacancy, at the boundary: its route along [1-10] passes a form with an atom on another element's site, and such routes weren't sought systematically.", "For S in place of Ti, with one Ti vacancy, at the boundary: its route along the normal to [1-10] passes a form with an atom on another element's site, and such routes weren't sought systematically.", "For S in place of Ti, with one Ti vacancy, in the perfect crystal: its lowest form has an atom on another element's site, and might come apart. Such forms weren't sought systematically, so other cells may have one that was missed. In r²SCAN, at the relaxations' settings, it lies 0.23 eV under the lowest relaxed form with none, from which its barriers would be that much lower. The relaxed hops of its routes don't pass that form, so its barriers assume equilibrium between the forms, and leaving it may take more.", "For S in place of Ti, with one Ti vacancy, in the perfect crystal: its route in any direction passes a form with an atom on another element's site, and such routes weren't sought systematically."]}, "run_times": ["search for forms and paths on the learned potential PET-MAD, 2 runs (143 atoms): 3,609 to 6,843 s each on 16 vCPUs (AMD EPYC).", "r²SCAN relaxations of forms, paths and saddles in the DFT code, 268 runs (95 to 143 atoms): 118 to 4,426 s each on 8 vCPUs (AMD EPYC, AMD EPYC 9755, Intel Xeon, Intel Xeon 6975P-C).", "search for forms and paths on the learned potential PET-MAD, 42 runs (95 to 143 atoms): 3 to 3,714 s each on 8 vCPUs (AMD EPYC, Intel Xeon).", "r²SCAN relaxations of forms, paths and saddles in the DFT code (143 atoms): 1,847 s on 32 vCPUs (Intel Xeon 6975P-C).", "r²SCAN single point, with a search for lower electronic states, in the DFT code, 18 runs (143 to 384 atoms): 28 to 75 s each on one H100.", "PBEsol stresses of the perfect crystal, for its lattice, in the DFT code (6 atoms): 76 s on 16 vCPUs (AMD EPYC).", "PBEsol single point, with a search for lower electronic states, in the DFT code, 6 runs (143 to 144 atoms): 20 to 24 s each on one H100.", "RPBE stresses of the perfect crystal, for its lattice, in the DFT code (6 atoms): 59 s on 16 vCPUs (AMD EPYC).", "RPBE single point, with a search for lower electronic states, in the DFT code, 6 runs (143 to 144 atoms): 17 to 30 s each on one H100.", "r²SCAN single point, with a search for lower electronic states, in the DFT code (144 atoms): 26 s on one H200.", "r²SCAN single point, with a search for lower electronic states, in the DFT code, 8 runs (95 to 96 atoms): 245 to 631 s each on 8 vCPUs (AMD EPYC, Intel Xeon).", "PBEsol single point, with a search for lower electronic states, in the DFT code, 3 runs (95 to 96 atoms): 115 to 948 s each on 8 vCPUs (AMD EPYC, Intel Xeon).", "RPBE single point, with a search for lower electronic states, in the DFT code, 3 runs (95 to 96 atoms): 99 to 158 s each on 8 vCPUs (AMD EPYC).", "r²SCAN relaxation (95 atoms): 144 s on 8 vCPUs (Intel Xeon).", "r²SCAN relaxation (383 atoms): 284 s on 16 vCPUs (AMD EPYC)."]}